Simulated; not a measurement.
{"formula": "Ba2AgBi", "space_group": "Fm-3m", "property": "phonon spectrum", "method": {"name": "harmonic phonons by finite displacements in r²SCAN+rVV10", "program": "The DFT code for the forces and phonopy 4.13 for the interpolation, with our own scripts for the force constants and sums", "known_error": "In our tests of r²SCAN on insulators without moments, the highest optical frequency at Γ, without any longitudinal shift, was typically 1.3% from the measured one (91 crystals) and the entropy at 298 K 1.2% (62), with nine in ten within about 6 and 4%, but one soft polar mode was 30% too low."}, "notes": ["The force constants are from frozen waves at 8 distinct wavevectors, on a superlattice that is at least 23 Å across.", "The LO–TO splitting is from Born charges and ε∞ found by perturbation theory with r²SCAN.", "The optical frequencies at Γ are without the shift of the longitudinal modes.", "The sums over the modes are given whether or not the crystal survives to each temperature, and leave out anharmonicity and thermal expansion.", "An instability between the calculated wavevectors could be missed, as could a weak one to a uniform strain.", "The Debye temperature is that of a Debye spectrum with the same mean frequency, and can lie far from the usual one, which rests on the sound waves.", "The dispersion's lines are in the reciprocal axes of the conventional cell, and run from Γ up to the wave that doubles the primitive cell. A point with * is interpolated, which is least sure for the lowest branches, and can make a real mode imaginary. At ζ = 0 the longitudinal modes have their shift for that direction.", "The vibrations are calculated without spin–orbit coupling, which can shift them with such heavy atoms."], "caution": "The crystal's structure or ground state is in some doubt; see the notes after the results.", "values": {"has_imaginary_modes": false, "highest_frequency_cm-1": 105, "optical_frequencies_at_gamma_cm-1": [53, 53, 53, 83, 83, 83, 85, 85, 85], "highest_longitudinal_frequency_at_gamma_cm-1": 101, "frequencies_at_zone_boundary_cm-1": {"X": [31, 31, 47, 51, 52, 52, 56, 56, 70, 98, 98, 105], "L": [41, 41, 43, 43, 48, 68, 74, 74, 74, 81, 91, 91]}, "dispersion_cm-1": {"(ζ, 0, 0)": {"ζ = 0": [0, 0, 0, 53, 53, 53, 83, 83, 85, 85, 85, 101], "ζ = 1/4*": [15, 15, 28, 51, 51, 53, 77, 77, 80, 90, 90, 103], "ζ = 1/2": [29, 29, 45, 45, 45, 58, 68, 70, 70, 95, 95, 104], "ζ = 3/4*": [34, 34, 45, 45, 50, 54, 63, 63, 66, 98, 98, 105], "ζ = 1": [31, 31, 47, 51, 52, 52, 56, 56, 70, 98, 98, 105]}, "(ζ, ζ, 0)": {"ζ = 0": [0, 0, 0, 53, 53, 53, 83, 83, 85, 85, 85, 101], "ζ = 1/4*": [21, 21, 38, 49, 49, 53, 73, 81, 84, 87, 89, 100], "ζ = 1/2": [31, 38, 41, 45, 54, 62, 64, 72, 84, 86, 91, 94], "ζ = 3/4*": [33, 45, 46, 48, 53, 54, 56, 61, 77, 89, 96, 100], "ζ = 1": [31, 31, 47, 51, 52, 52, 56, 56, 70, 98, 98, 105]}, "(ζ, ζ, ζ)": {"ζ = 0": [0, 0, 0, 53, 53, 53, 83, 83, 85, 85, 85, 101], "ζ = 1/8*": [14, 14, 24, 51, 52, 52, 81, 81, 83, 87, 87, 101], "ζ = 1/4": [26, 26, 44, 48, 50, 50, 77, 77, 79, 90, 90, 96], "ζ = 3/8*": [35, 35, 47, 47, 47, 61, 75, 75, 76, 87, 91, 91], "ζ = 1/2": [41, 41, 43, 43, 48, 68, 74, 74, 74, 81, 91, 91]}}, "density_of_states": {"bin_width_cm-1": 10, "percent_of_modes": [0, 1, 2, 12, 21, 14, 12, 10, 9, 16, 3]}, "mean_frequency_cm-1": 63, "mean_frequency_by_element_cm-1": {"Ba": 71, "Ag": 48, "Bi": 63}, "debye_temperature_of_the_mean_frequency_K": 121, "widest_gap_cm-1": 0, "zero_point_energy_meV_per_atom": 11.8, "vibrational_free_energy_meV_per_atom": {"50 K": 9, "100 K": -3, "200 K": -44, "298 K": -96, "600 K": -303, "1000 K": -637}, "vibrational_entropy_J_per_K_mol_atoms": {"50 K": 15.1, "100 K": 29.9, "200 K": 46.5, "298 K": 56.3, "600 K": 73.7, "1000 K": 86.4}, "isochoric_heat_capacity_J_per_K_mol_atoms": {"50 K": 18.9, "100 K": 23.1, "200 K": 24.5, "298 K": 24.7, "600 K": 24.9, "1000 K": 24.9}, "isochoric_specific_heat_at_298_K_J_per_g_K": 0.167, "mean_on_site_force_constant_N_per_m": {"Ba": 44, "Ag": 15, "Bi": 56}, "rms_displacement_along_one_axis_at_298_K_Å": {"Ba": 0.13, "Ag": 0.184, "Bi": 0.122}, "rms_displacement_along_one_axis_at_0_K_Å": {"Ba": 0.045, "Ag": 0.059, "Bi": 0.039}}, "structure": {"cell": {"a": 8.346}, "sites": [["Ba", "8c", 0.25, 0.25, 0.25], ["Ag", "4a", 0, 0, 0], ["Bi", "4b", 0.5, 0.5, 0.5]], "relaxed_in": "r²SCAN+rVV10", "starting_structure": "a calculated one from the Alexandria database"}, "ground_state": {"method": "r²SCAN+rVV10", "program": "dft", "energy_above_hull_meV_per_atom": 48, "magnetic_order": "none"}, "notes_on_the_results": {"notes": ["The zone's boundary is listed only where a wave doubles the cell. The softest mode there has 46% of its kinetic energy on Bi, 28% on Ba and 26% on Ag, and moves the atoms mostly across the wavevector.", "The spectrum has no gap wider than 6 cm⁻¹.", "The remaining notes are on the crystal's structure and ground state.", "In r²SCAN+rVV10, a gap as narrow as this crystal's is often half the real one, or less."]}, "run_times": {"this_property": ["r²SCAN+rVV10 single point, 2 runs (4 atoms, 8×8×8 k-mesh): 6 to 27 s each on 4 vCPUs.", "r²SCAN+rVV10 single point, 3 runs: from 18 s (4 atoms, 8×8×8 k-mesh) to 54 s (8 atoms, 256 k-points) on 16 vCPUs (AMD EPYC), summing to 2.1 min.", "r²SCAN+rVV10 single point, 14 runs: from 21 s (8 atoms, 256 k-points) to 73 s (16 atoms, 128 k-points) on 16 vCPUs (AMD EPYC), summing to 11 min.", "r²SCAN DFPT permittivity and Born charges with their ground state (4 atoms, 7×7×7 k-mesh, 11×11×11 k-mesh for the density and further k-points of its own for the field's response): 56 s on 4 vCPUs (Intel Xeon 6975P-C).", "phonopy, phonon spectrum and thermal properties from given force constants (4 atoms): 2 s on 4 vCPUs (AMD EPYC).", "phonopy, phonon density of states from given force constants (4 atoms): 3 s on 4 vCPUs (AMD EPYC).", "phonopy, phonon dispersion from given force constants (4 atoms): 2 s on 4 vCPUs (AMD EPYC).", "Together these used 3.7 vCPU-hours."]}}